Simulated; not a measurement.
{"material": "amorphous SiO₂/largely crystalline HfO₂ with an oxide layer of 50% Cs and 50% Tl", "family": "dipole layers between amorphous silica and largely crystalline hafnia", "design": {"dopant": "Tl", "codopant": "Cs", "share": 50}, "added_cations_1e14_per_cm2": {"Cs": 3.63, "Tl": 3.63}, "method": "Learned potentials made this structure. NEP89 quenched the two films, and PET-MAD relaxed them, and then, with every mass set to 25 u, melted the middle of the stack at 5000 K, held it at 3200 K for 4.5 ps, cooled it to 1400 K in 9 ps and then to 100 K, and relaxed it. r²SCAN at 500 eV (PAW, Γ point, dipole correction) then relaxed it for up to 12 steps, towards 0.12 eV/Å. Atoms tagged 0 stayed where the potentials put them, and those tagged 2 moved as one body. The undoped stacks' and crystalline oxides' values were calculated beforehand in the DFT code, with the same PAW files. A threshold shift is the vacuum step of a blank, which is the same stack with a layer of HfO₂, less this stack's.", "check_against_measurements": "This method missed its check: for six elements, differences between mean shifts were 0.32 V off, where 0.25 was allowed and predicting no change gives 0.44. That supports a large change's direction, and not its size. The other quantities are unchecked. No measured shift was compared for Cs. No measured shift was compared for Tl.", "limits": "There is no silicon channel, gate metal or fixed charge, and the layer was put at the interface by hand. The potentials have no explicit long-range electrostatics. PET-MAD's energies favour large dipoles more than r²SCAN's do, so it probably exaggerates differences between layers. The slab's free faces can set its gap. The melt's height is fixed by an assumed volume for each oxide, which the added thickness mostly repeats.", "note": "This is one small glass. Its step scatters from glass to glass by 0.6 to 1.2 V, depending on the layer, so only the mean of many is a prediction. A state's shares are as the DFT code divides it among the atoms, and another division would give other shares.", "zero_of_the_shifts": "The blank only adds HfO₂ to HfO₂, which should shift nothing, yet its vacuum step lies 0.26 ± 0.05 V from that of the stack with no layer, for an unknown cause. So the zero of these shifts is unsure by about that much, and those from the blank were mostly more negative than the measured ones.", "threshold_shift_of_all_cells_V": {"mean": -1.722, "standard_error": 0.103, "cells": 122, "mean_from_the_stack_with_no_layer": -1.457}, "r2SCAN": {"vacuum_step_hafnia_less_silica_eV": 0.429, "slab_gap_eV": 3.241, "highest_filled_state_shares": {"O": 0.69, "Si": 0.0, "Hf": 0.04, "Cs": 0.0, "Tl": 0.27}, "lowest_empty_state_shares": {"O": 0.27, "Si": 0.01, "Hf": 0.01, "Cs": 0.04, "Tl": 0.66}, "threshold_shift_V": -0.976, "largest_force_left_eV_per_angstrom": 0.064, "dopants": {"Cs": {"effective_coordination_number": 5.97, "oxygen_bond_angstrom": 3.16, "share_of_its_oxygens_on_Si": 0.5, "share_of_its_oxygens_on_Hf": 0.55}, "Tl": {"effective_coordination_number": 2.54, "oxygen_bond_angstrom": 2.561, "share_of_its_oxygens_on_Si": 0.43, "share_of_its_oxygens_on_Hf": 0.57}}, "Si_O_Si_bridges": 46, "oxygens_on_one_Si": 4, "O_O_bonds": 0}, "structure_from_the_learned_potentials": {"cell_angstrom": [10.5, 10.5, 30.0], "elements": "O O Si Si O O O O O Si O O O Si Si Si O O Si O Si O O Si O Si O Si O O O O O O O Si Si O Si O Si Si Si O O O Si Si O Si O O O O Si O O Si O O O O O O Si O O O O O Si O Hf O O O O Hf Hf Hf O O O O O Hf O Hf O Hf O O O O Hf Hf O O Hf O O O Hf Hf Hf O O O O Hf O O Hf O O Hf Hf O O O O O O O O Hf O Hf O O O O Hf O O O Hf Hf O Hf O O Hf O Cs Tl O O Cs Tl Tl O O Tl Cs Cs", "tags": "010111000101001111101011001110110110000000100001010000011011101101010011221212221111212121112222121211121222112221121122122111121112122122211212111111111111", "positions_angstrom": [[4.548, 9.423, 6.355], [9.781, 3.431, 9.482], [1.286, 8.733, 8.964], [0.705, 2.686, 9.732], [4.143, 2.007, 12.985], [3.369, 0.818, 10.503], [8.358, 1.677, 8.525], [8.595, 7.397, 7.818], [8.01, 4.345, 7.63], [4.092, 6.745, 10.287], [7.079, 8.586, 5.865], [0.864, 1.682, 11.006], [4.397, 6.359, 8.742], [4.321, 5.8, 7.245], [5.439, 8.644, 12.193], [3.591, 0.538, 13.426], [8.912, 8.662, 10.127], [8.492, 4.762, 12.499], [9.308, 5.826, 11.664], [0.946, 1.65, 8.507], [9.354, 7.366, 9.242], [2.76, 8.645, 8.276], [5.917, 1.256, 9.76], [4.136, 3.474, 12.301], [8.089, 6.135, 5.639], [7.242, 4.876, 6.286], [6.956, 9.056, 11.837], [4.396, 1.86, 9.825], [4.711, 9.893, 12.993], [6.336, 0.711, 5.383], [4.561, 8.234, 10.847], [2.523, 6.393, 10.559], [6.229, 2.314, 7.422], [3.217, 6.403, 13.79], [2.643, 4.147, 12.218], [0.662, 1.818, 6.896], [0.393, 9.435, 6.289], [3.767, 2.085, 8.357], [6.037, 2.273, 5.825], [2.039, 2.406, 6.32], [8.977, 3.139, 8.094], [6.831, 1.205, 8.423], [1.904, 0.414, 11.075], [0.237, 0.528, 5.99], [6.647, 10.227, 7.802], [4.456, 2.57, 5.684], [3.451, 2.866, 6.939], [8.592, 8.788, 11.736], [1.895, 8.942, 5.847], [1.821, 5.032, 11.089], [9.952, 2.892, 6.811], [6.951, 3.549, 5.313], [3.434, 4.455, 7.222], [9.718, 8.455, 5.696], [8.378, 7.651, 6.231], [4.593, 3.174, 10.76], [1.714, 3.945, 9.868], [3.227, 8.516, 6.702], [9.353, 9.938, 12.502], [0.409, 5.428, 11.758], [2.184, 0.143, 12.657], [3.613, 6.975, 6.375], [5.016, 4.436, 13.327], [4.79, 5.8, 11.389], [6.135, 9.835, 6.304], [8.929, 6.05, 10.09], [0.512, 7.299, 9.14], [9.031, 7.31, 12.376], [0.296, 9.447, 7.902], [5.799, 5.492, 6.679], [4.53, 6.047, 13.035], [1.388, 9.582, 10.334], [1.6, 0.101, 23.157], [5.435, 8.855, 22.678], [6.322, 9.204, 18.8], [0.232, 0.105, 24.63], [1.736, 1.803, 18.894], [9.437, 1.85, 24.258], [1.6, 7.101, 23.156], [9.437, 8.849, 24.26], [1.199, 5.057, 18.73], [6.615, 1.884, 18.979], [3.622, 8.474, 19.719], [6.693, 3.556, 21.064], [5.48, 7.104, 24.636], [5.46, 5.242, 20.384], [8.292, 0.1, 24.686], [8.003, 3.429, 19.325], [2.712, 1.851, 22.874], [0.324, 5.411, 20.481], [4.207, 3.382, 20.367], [8.885, 9.478, 20.248], [0.233, 7.104, 24.631], [8.292, 3.601, 24.684], [4.184, 8.85, 24.261], [6.849, 7.101, 23.162], [8.649, 3.526, 17.436], [0.185, 5.357, 22.673], [2.552, 10.124, 19.388], [7.96, 1.851, 22.874], [3.148, 3.229, 17.098], [0.975, 9.005, 18.857], [9.093, 1.788, 16.57], [1.6, 3.601, 23.157], [5.334, 8.928, 20.5], [8.291, 7.1, 24.687], [5.48, 0.103, 24.635], [7.961, 5.352, 22.873], [3.194, 10.428, 17.544], [5.397, 1.831, 20.631], [7.963, 8.85, 22.874], [5.481, 3.603, 24.636], [4.184, 5.35, 24.262], [9.268, 1.601, 19.306], [8.368, 0.072, 17.22], [4.185, 1.85, 24.263], [7.78, 0.067, 19.134], [6.164, 7.095, 20.941], [0.186, 8.855, 22.674], [5.434, 5.356, 22.679], [4.007, 5.492, 19.068], [0.232, 3.602, 24.629], [3.04, 3.602, 24.684], [3.277, 0.679, 14.98], [7.886, 2.064, 15.136], [0.36, 1.986, 20.464], [9.548, 3.787, 20.526], [6.849, 0.1, 23.163], [6.636, 0.138, 21.052], [1.565, 3.606, 20.956], [6.859, 5.061, 18.98], [3.04, 0.101, 24.685], [2.776, 3.898, 18.994], [0.185, 1.856, 22.672], [2.713, 8.851, 22.87], [1.188, 0.123, 20.993], [9.436, 5.351, 24.259], [6.848, 3.601, 23.162], [5.434, 1.856, 22.678], [2.368, 1.471, 16.692], [1.393, 7.044, 21.106], [3.039, 7.101, 24.684], [0.046, 8.547, 20.503], [2.712, 5.351, 22.872], [2.749, 7.28, 17.15], [6.107, 3.427, 16.255], [5.593, 7.344, 13.218], [4.107, 0.35, 20.506], [1.107, 4.654, 14.818], [7.65, 5.71, 14.402], [0.232, 9.542, 14.333], [0.52, 1.653, 15.99], [9.543, 6.826, 19.969], [8.022, 7.094, 18.117], [5.906, 9.725, 15.939], [7.82, 1.944, 12.238]]}, "structure_after_r2SCAN": {"cell_angstrom": [10.5, 10.5, 30.0], "elements": "O O Si Si O O O O O Si O O O Si Si Si O O Si O Si O O Si O Si O Si O O O O O O O Si Si O Si O Si Si Si O O O Si Si O Si O O O O Si O O Si O O O O O O Si O O O O O Si O Hf O O O O Hf Hf Hf O O O O O Hf O Hf O Hf O O O O Hf Hf O O Hf O O O Hf Hf Hf O O O O Hf O O Hf O O Hf Hf O O O O O O O O Hf O Hf O O O O Hf O O O Hf Hf O Hf O O Hf O Cs Tl O O Cs Tl Tl O O Tl Cs Cs", "tags": "010111000101001111101011001110110110000000100001010000011011101101010011221212221111212121112222121211121222112221121122122111121112122122211212111111111111", "positions_angstrom": [[4.548, 9.423, 6.355], [9.794, 3.405, 9.479], [1.286, 8.733, 8.964], [0.704, 2.645, 9.758], [4.115, 1.908, 13.052], [3.351, 0.769, 10.469], [8.358, 1.677, 8.525], [8.595, 7.397, 7.818], [8.01, 4.345, 7.63], [4.099, 6.664, 10.301], [7.079, 8.586, 5.865], [0.858, 1.622, 11.022], [4.397, 6.359, 8.742], [4.321, 5.8, 7.245], [5.501, 8.526, 12.163], [3.683, 0.374, 13.416], [8.931, 8.556, 10.168], [8.486, 4.494, 12.341], [9.292, 5.631, 11.598], [0.946, 1.65, 8.507], [9.363, 7.301, 9.244], [2.76, 8.645, 8.276], [5.909, 1.233, 9.748], [4.126, 3.36, 12.349], [8.089, 6.135, 5.639], [7.242, 4.876, 6.286], [7.028, 8.913, 11.854], [4.383, 1.822, 9.829], [4.815, 9.826, 12.864], [6.336, 0.711, 5.383], [4.609, 8.138, 10.825], [2.534, 6.306, 10.584], [6.229, 2.314, 7.422], [3.19, 6.289, 13.736], [2.633, 4.029, 12.249], [0.662, 1.818, 6.896], [0.393, 9.435, 6.289], [3.767, 2.085, 8.357], [6.037, 2.273, 5.825], [2.039, 2.406, 6.32], [8.977, 3.139, 8.094], [6.831, 1.205, 8.423], [1.914, 0.364, 11.104], [0.237, 0.528, 5.99], [6.647, 10.227, 7.802], [4.456, 2.57, 5.684], [3.451, 2.866, 6.939], [8.648, 8.594, 11.787], [1.895, 8.942, 5.847], [1.837, 4.945, 11.131], [9.952, 2.892, 6.811], [6.951, 3.549, 5.313], [3.434, 4.455, 7.222], [9.718, 8.455, 5.696], [8.378, 7.651, 6.231], [4.579, 3.095, 10.804], [1.738, 3.877, 9.888], [3.227, 8.516, 6.702], [9.494, 9.653, 12.582], [0.403, 5.316, 11.75], [2.246, 0.049, 12.661], [3.613, 6.975, 6.375], [5.018, 4.35, 13.328], [4.806, 5.697, 11.372], [6.135, 9.835, 6.304], [8.959, 5.94, 10.022], [0.512, 7.299, 9.14], [8.957, 7.068, 12.358], [0.296, 9.447, 7.902], [5.799, 5.492, 6.679], [4.525, 5.952, 13.015], [1.383, 9.546, 10.346], [2.004, -0.88, 23.118], [5.839, 7.874, 22.639], [6.773, 8.167, 18.758], [0.636, -0.877, 24.591], [2.053, 0.888, 18.863], [9.841, 0.869, 24.218], [2.003, 6.12, 23.117], [9.841, 7.868, 24.221], [1.535, 4.15, 18.713], [6.979, 0.921, 18.918], [4.052, 7.542, 19.592], [7.091, 2.575, 21.025], [5.884, 6.123, 24.597], [5.846, 4.28, 20.384], [8.696, -0.881, 24.646], [8.373, 2.461, 19.322], [3.116, 0.87, 22.834], [0.654, 4.472, 20.467], [4.6, 2.414, 20.337], [9.352, 8.601, 20.173], [0.636, 6.122, 24.591], [8.696, 2.62, 24.645], [4.588, 7.868, 24.222], [7.252, 6.12, 23.123], [8.96, 2.649, 17.406], [0.588, 4.375, 22.634], [2.948, 9.173, 19.304], [8.364, 0.87, 22.835], [3.464, 2.414, 17.135], [1.404, 8.002, 18.815], [9.351, 0.907, 16.52], [2.003, 2.62, 23.117], [5.74, 7.957, 20.452], [8.695, 6.119, 24.648], [5.884, -0.878, 24.596], [8.365, 4.371, 22.834], [3.478, 9.579, 17.432], [5.776, 0.858, 20.594], [8.366, 7.869, 22.835], [5.884, 2.622, 24.597], [4.588, 4.369, 24.223], [9.631, 0.677, 19.235], [8.699, -0.845, 17.134], [4.589, 0.868, 24.224], [8.163, -0.894, 19.073], [6.559, 6.128, 20.902], [0.589, 7.874, 22.634], [5.838, 4.374, 22.64], [4.358, 4.588, 19.131], [0.636, 2.621, 24.589], [3.443, 2.62, 24.645], [3.508, 0.269, 14.975], [8.093, 1.235, 15.135], [0.713, 1.021, 20.439], [9.918, 2.815, 20.516], [7.253, -0.881, 23.124], [7.038, -0.834, 20.987], [1.935, 2.643, 20.914], [7.213, 4.1, 18.948], [3.444, -0.881, 24.646], [3.127, 3.018, 19.043], [0.588, 0.874, 22.632], [3.117, 7.87, 22.831], [1.599, -0.85, 20.931], [9.84, 4.37, 24.219], [7.252, 2.62, 23.123], [5.837, 0.875, 22.639], [2.589, 0.699, 16.77], [1.783, 6.062, 21.062], [3.443, 6.119, 24.644], [0.462, 7.601, 20.477], [3.116, 4.37, 22.833], [3.222, 6.33, 17.136], [6.537, 2.836, 16.359], [5.593, 7.235, 13.201], [4.5, -0.62, 20.442], [1.178, 3.976, 15.006], [7.594, 5.373, 14.281], [0.528, 8.921, 14.248], [0.773, 0.837, 15.935], [9.883, 5.9, 19.984], [8.426, 6.123, 18.089], [6.074, 9.146, 15.924], [7.891, 1.607, 12.325]]}, "run_times": ["melt and quench of 2 cells with the learned potential PET-MAD, 64 runs (156 atoms): 1,880 to 4,487 s each on 4 vCPUs (AMD EPYC, Intel Xeon).", "r²SCAN relaxation, 124 runs (156 atoms): 123 to 1,184 s each on 16 vCPUs (AMD EPYC, Intel Xeon).", "HSE06 single point, 4 runs (156 atoms): 455 to 1,571 s each on 16 vCPUs (AMD EPYC, Intel Xeon)."]}